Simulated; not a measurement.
{"material": "amorphous Mg₀.₈Al₀.₂O₁.₁ on Ge", "family": "amorphous insulators on silicon, germanium and other cubic channels", "design": {"channel": "Ge", "host": "Mg", "guest": "Al", "share": 0.2, "nitrogen": 0}, "what": "one cell of amorphous Mg₀.₈Al₀.₂O₁.₁", "formula": "Al12Mg48O66", "method": "Quenched from the melt with the learned potential PET-MAD, which also gave the vibrations, and relaxed with its cell in r²SCAN (our DFT code). The gap with vibrations is from one snapshot, so its difference from the gap at rest is noisy. A gap is at Γ. It passes over one filled level for every 20 anions, and up to as many empty ones that are spread over fewer than ten atoms. The optical permittivity is from r²SCAN in VASP.", "check_against_measurements": {"summary": "This method failed its check, against internal photoemission from one group on 12 channels and photoemission from seven groups on silicon. Between channels, a change in the insulator's conduction edge over the channel's valence edge was 0.68 eV off (root mean square), where 0.5 was allowed and predicting no change gives 0.70. A change of insulator was 0.69 eV off for electrons, against 0.64, and 0.87 for holes, against 0.92. Without silica, both were about twice as far off as predicting no change. Against internal photoemission, the conduction edges of insulators other than silica lay 0.5 eV too low on silicon, on average, and 0.5 eV too high on germanium. Barriers for holes were 0.7 eV too high on average, and Al₂O₃'s and HfO₂'s on silicon 0.9 to 2.3 eV too high. Nine of the alloy channels weren't compared, SiGe among them. The channel's gap, which the barrier for electrons subtracts, is unchecked, as are the density, the permittivity and the bonds.", "properties": {}}, "caveats": ["By our own rule, a cell is partly crystallised if its cations' strongest Bragg peak is over half a perfect crystal's. Glassy ones have 0.15 to 0.4 of it, and some lie between.", "The hybrid's gaps of these glasses can miss those of real films by about 2 eV either way. Silica's is 9.9 eV against a measured 8.9 (Afanas'ev and Stesmans, 2000)."], "quench_ps": 14.1, "partly_crystallised": false, "density_g_cm3": 2.918, "optical_permittivity_zz": 2.826, "gap_ev": {"r2scan": 3.578, "hse06": 4.56, "dielectric_dependent_pbe0": 6.281, "dielectric_dependent_pbe0_with_vibrations": 6.13}, "cations": {"Al": {"anions_around": 4.167, "median_bond_angstrom": 1.78}, "Mg": {"anions_around": 4.562, "median_bond_angstrom": 2.02}}, "largest_force_left_ev_angstrom": 0.054, "structure_from_learned_potential": {"lattice_angstrom": [[11.303, 0.0, 0.0], [0.0, 11.303, 0.0], [0.0, 0.0, 11.303]], "sites_fractional": [["O", 0.8897, 0.76, 0.523], ["Mg", 0.695, 0.5414, 0.8471], ["O", 0.4696, 0.6946, 0.657], ["Mg", 0.1393, 0.5065, 0.0673], ["O", 0.1679, 0.9138, 0.9733], ["O", 0.3792, 0.175, 0.6335], ["O", 0.4328, 0.7908, 0.9244], ["O", 0.1659, 0.7362, 0.3192], ["Al", 0.9535, 0.9209, 0.7847], ["Mg", 0.905, 0.5136, 0.975], ["O", 0.704, 0.4654, 0.1818], ["O", 0.7747, 0.1703, 0.788], ["O", 0.7682, 0.4091, 0.9509], ["O", 0.3861, 0.0555, 0.9281], ["Mg", 0.5506, 0.1031, 0.977], ["O", 0.115, 0.4049, 0.4525], ["Mg", 0.6892, 0.6317, 0.1172], ["O", 0.0942, 0.2122, 0.2898], ["Al", 0.1683, 0.1181, 0.1918], ["Mg", 0.1239, 0.5657, 0.3695], ["Al", 0.9936, 0.4624, 0.7629], ["Mg", 0.9899, 0.2677, 0.1389], ["Mg", 0.2127, 0.2467, 0.6803], ["Mg", 0.0678, 0.2666, 0.8968], ["Mg", 0.6956, 0.9411, 0.764], ["Al", 0.4317, 0.0739, 0.7555], ["O", 0.0599, 0.0067, 0.1765], ["Mg", 0.2116, 0.3311, 0.3367], ["Mg", 0.8419, 0.8245, 0.0503], ["Mg", 0.6567, 0.1432, 0.6544], ["O", 0.899, 0.9486, 0.9326], ["O", 0.5485, 0.0544, 0.1495], ["O", 0.5228, 0.1996, 0.8183], ["O", 0.4563, 0.5622, 0.1792], ["Mg", 0.3347, 0.6734, 0.2509], ["O", 0.4284, 0.7219, 0.3935], ["O", 0.0149, 0.3101, 0.7224], ["O", 0.9816, 0.4453, 0.1238], ["O", 0.3118, 0.0745, 0.2036], ["Mg", 0.6603, 0.4492, 0.5804], ["Mg", 0.218, 0.0289, 0.8515], ["O", 0.4, 0.2998, 0.1111], ["O", 0.6926, 0.7698, 0.7738], ["O", 0.7858, 0.0053, 0.1973], ["Mg", 0.8145, 0.9271, 0.5157], ["Mg", 0.4486, 0.1864, 0.2324], ["Mg", 0.8629, 0.6851, 0.6887], ["Mg", 0.1925, 0.4767, 0.5836], ["O", 0.6089, 0.2815, 0.5717], ["Mg", 0.1193, 0.7011, 0.6545], ["O", 0.8306, 0.2744, 0.2057], ["O", 0.6346, 0.8194, 0.5202], ["O", 0.5545, 0.003, 0.6847], ["Mg", 0.8577, 0.44, 0.279], ["O", 0.6748, 0.9928, 0.926], ["Mg", 0.4684, 0.3273, 0.7054], ["O", 0.9533, 0.9743, 0.4001], ["O", 0.3533, 0.2412, 0.3899], ["Mg", 0.5545, 0.975, 0.5028], ["Mg", 0.4164, 0.5984, 0.5247], ["O", 0.9456, 0.8173, 0.201], ["Mg", 0.121, 0.7495, 0.9092], ["Mg", 0.0289, 0.133, 0.4336], ["Mg", 0.6696, 0.3007, 0.8517], ["O", 0.001, 0.7745, 0.7756], ["O", 0.602, 0.6185, 0.9663], ["Mg", 0.7415, 0.2355, 0.4485], ["O", 0.8466, 0.9676, 0.6838], ["Al", 0.7967, 0.1025, 0.9347], ["O", 0.8482, 0.654, 0.0493], ["O", 0.1069, 0.676, 0.0662], ["O", 0.7024, 0.0662, 0.4979], ["O", 0.236, 0.4733, 0.2288], ["O", 0.3115, 0.506, 0.9956], ["O", 0.7993, 0.4241, 0.4506], ["Mg", 0.3467, 0.9068, 0.017], ["O", 0.5166, 0.4769, 0.4586], ["O", 0.1404, 0.8368, 0.5482], ["O", 0.5986, 0.2436, 0.3145], ["Mg", 0.5038, 0.3078, 0.4416], ["Al", 0.3621, 0.4464, 0.1328], ["Mg", 0.8107, 0.6237, 0.4429], ["O", 0.934, 0.1763, 0.9807], ["Al", 0.7455, 0.3474, 0.0886], ["O", 0.2202, 0.2038, 0.8429], ["O", 0.0405, 0.5412, 0.6394], ["O", 0.3814, 0.9875, 0.4467], ["O", 0.6907, 0.2073, 0.0253], ["Mg", 0.0338, 0.0317, 0.0057], ["Mg", 0.3107, 0.2096, 0.9905], ["Al", 0.3239, 0.1251, 0.4925], ["O", 0.1726, 0.1265, 0.5373], ["Mg", 0.3671, 0.7839, 0.7641], ["Al", 0.5806, 0.7611, 0.3835], ["Al", 0.6202, 0.7213, 0.643], ["Mg", 0.9215, 0.1564, 0.6874], ["O", 0.229, 0.6762, 0.7914], ["O", 0.6748, 0.6563, 0.3234], ["O", 0.3139, 0.9572, 0.7271], ["Mg", 0.6986, 0.1571, 0.2044], ["Al", 0.9264, 0.9607, 0.2493], ["Mg", 0.9571, 0.3804, 0.5234], ["O", 0.2447, 0.6172, 0.5128], ["Mg", 0.4026, 0.9432, 0.2734], ["O", 0.9074, 0.2129, 0.5215], ["O", 0.5713, 0.8975, 0.3121], ["Mg", 0.022, 0.8039, 0.4205], ["Mg", 0.2732, 0.7846, 0.4563], ["O", 0.1462, 0.2012, 0.0605], ["Al", 0.6439, 0.9334, 0.1804], ["Mg", 0.9657, 0.6483, 0.1743], ["O", 0.0809, 0.4551, 0.8964], ["O", 0.6711, 0.8116, 0.0937], ["Mg", 0.439, 0.6332, 0.0023], ["Mg", 0.2515, 0.5077, 0.8331], ["O", 0.8695, 0.5461, 0.8014], ["O", 0.0613, 0.0321, 0.7594], ["Mg", 0.1444, 0.8232, 0.1599], ["Mg", 0.5841, 0.5075, 0.3002], ["Mg", 0.1689, 0.978, 0.6281], ["O", 0.719, 0.6088, 0.6021], ["O", 0.2985, 0.4057, 0.6964], ["O", 0.9512, 0.5838, 0.3343], ["Mg", 0.607, 0.7903, 0.9315], ["O", 0.3298, 0.8249, 0.1666], ["O", 0.6029, 0.4305, 0.7532]]}, "structure_after_r2scan": {"lattice_angstrom": [[11.181, 0.11, -0.095], [0.11, 11.416, -0.052], [-0.095, -0.052, 11.353]], "sites_fractional": [["O", 0.8925, 0.7558, 0.5293], ["Mg", 0.6901, 0.5415, 0.8478], ["O", 0.4636, 0.7019, 0.651], ["Mg", 0.1397, 0.5062, 0.066], ["O", 0.1684, 0.9174, 0.9718], ["O", 0.377, 0.1757, 0.6347], ["O", 0.4278, 0.795, 0.9274], ["O", 0.1652, 0.7367, 0.322], ["Al", 0.955, 0.9237, 0.7879], ["Mg", 0.9057, 0.515, 0.9718], ["O", 0.7072, 0.4691, 0.1808], ["O", 0.778, 0.1737, 0.786], ["O", 0.7682, 0.4127, 0.9502], ["O", 0.386, 0.0601, 0.9278], ["Mg", 0.5526, 0.1082, 0.9744], ["O", 0.1122, 0.4024, 0.4532], ["Mg", 0.6906, 0.6352, 0.1167], ["O", 0.0956, 0.2096, 0.2888], ["Al", 0.1725, 0.1133, 0.1946], ["Mg", 0.1255, 0.5618, 0.3662], ["Al", 0.9922, 0.4655, 0.7593], ["Mg", 0.9943, 0.2689, 0.1375], ["Mg", 0.2107, 0.249, 0.679], ["Mg", 0.0601, 0.2683, 0.8909], ["Mg", 0.6945, 0.9397, 0.7666], ["Al", 0.429, 0.0755, 0.7567], ["O", 0.0634, 0.0034, 0.182], ["Mg", 0.2099, 0.3296, 0.3362], ["Mg", 0.8426, 0.8266, 0.0449], ["Mg", 0.6509, 0.1433, 0.6587], ["O", 0.9033, 0.9538, 0.9345], ["O", 0.5553, 0.0603, 0.1428], ["O", 0.5235, 0.2012, 0.8159], ["O", 0.4537, 0.5611, 0.1809], ["Mg", 0.3322, 0.6721, 0.2536], ["O", 0.4311, 0.7268, 0.3919], ["O", 0.0083, 0.315, 0.7122], ["O", 0.984, 0.4451, 0.1212], ["O", 0.3169, 0.0647, 0.2067], ["Mg", 0.6635, 0.4481, 0.5793], ["Mg", 0.2154, 0.0319, 0.8512], ["O", 0.3981, 0.2969, 0.1139], ["O", 0.688, 0.7699, 0.7746], ["O", 0.7879, 0.0071, 0.2017], ["Mg", 0.8132, 0.9232, 0.5185], ["Mg", 0.4507, 0.1787, 0.2319], ["Mg", 0.8562, 0.689, 0.694], ["Mg", 0.1949, 0.4787, 0.5809], ["O", 0.6091, 0.2814, 0.5704], ["Mg", 0.1107, 0.7057, 0.6665], ["O", 0.8344, 0.2773, 0.203], ["O", 0.6354, 0.8209, 0.52], ["O", 0.5522, 0.0024, 0.688], ["Mg", 0.8614, 0.44, 0.2818], ["O", 0.6788, 0.9998, 0.9241], ["Mg", 0.4677, 0.3274, 0.703], ["O", 0.9557, 0.9667, 0.402], ["O", 0.3536, 0.239, 0.3908], ["Mg", 0.5516, 0.9745, 0.5094], ["Mg", 0.4244, 0.5975, 0.5191], ["O", 0.9469, 0.8175, 0.194], ["Mg", 0.125, 0.7528, 0.9146], ["Mg", 0.0285, 0.1276, 0.4283], ["Mg", 0.671, 0.3031, 0.8512], ["O", 0.9978, 0.7764, 0.7842], ["O", 0.5964, 0.6194, 0.9678], ["Mg", 0.7368, 0.223, 0.4495], ["O", 0.844, 0.9633, 0.6861], ["Al", 0.7986, 0.1066, 0.9317], ["O", 0.8473, 0.656, 0.0444], ["O", 0.1097, 0.6751, 0.0671], ["O", 0.6991, 0.0624, 0.5047], ["O", 0.2347, 0.4698, 0.2282], ["O", 0.3107, 0.5033, 0.9961], ["O", 0.8051, 0.4279, 0.4538], ["Mg", 0.3469, 0.9139, 0.0236], ["O", 0.5221, 0.476, 0.4524], ["O", 0.1447, 0.8297, 0.5564], ["O", 0.6028, 0.2382, 0.315], ["Mg", 0.5056, 0.3093, 0.4363], ["Al", 0.3625, 0.4442, 0.1336], ["Mg", 0.8138, 0.62, 0.4467], ["O", 0.9351, 0.1794, 0.9796], ["Al", 0.7493, 0.352, 0.0869], ["O", 0.2139, 0.206, 0.8408], ["O", 0.0496, 0.5462, 0.6465], ["O", 0.3801, 0.9881, 0.4511], ["O", 0.692, 0.2146, 0.0217], ["Mg", 0.0369, 0.0358, 0.0116], ["Mg", 0.3084, 0.2122, 0.9883], ["Al", 0.3235, 0.1265, 0.4932], ["O", 0.1708, 0.1253, 0.5352], ["Mg", 0.3642, 0.7875, 0.766], ["Al", 0.5838, 0.7658, 0.3812], ["Al", 0.616, 0.7247, 0.641], ["Mg", 0.9199, 0.1514, 0.6818], ["O", 0.2305, 0.6771, 0.7957], ["O", 0.6773, 0.6591, 0.3222], ["O", 0.3129, 0.9603, 0.7285], ["Mg", 0.7025, 0.1609, 0.197], ["Al", 0.929, 0.9566, 0.2506], ["Mg", 0.9582, 0.3679, 0.5269], ["O", 0.2536, 0.6041, 0.4962], ["Mg", 0.3957, 0.9306, 0.2836], ["O", 0.9057, 0.2049, 0.5162], ["O", 0.5711, 0.8991, 0.3082], ["Mg", 0.0231, 0.7986, 0.4268], ["Mg", 0.2735, 0.7733, 0.4628], ["O", 0.1486, 0.1903, 0.0617], ["Al", 0.6451, 0.9378, 0.1799], ["Mg", 0.965, 0.6487, 0.1724], ["O", 0.0781, 0.4528, 0.8944], ["O", 0.6713, 0.8165, 0.0914], ["Mg", 0.4317, 0.6379, 0.0071], ["Mg", 0.2489, 0.5077, 0.8328], ["O", 0.8658, 0.5473, 0.798], ["O", 0.0593, 0.0328, 0.7533], ["Mg", 0.1422, 0.8211, 0.1635], ["Mg", 0.5874, 0.5125, 0.298], ["Mg", 0.1706, 0.9779, 0.6246], ["O", 0.7134, 0.6102, 0.6008], ["O", 0.2969, 0.4046, 0.6976], ["O", 0.9516, 0.5866, 0.3317], ["Mg", 0.6023, 0.7876, 0.9321], ["O", 0.3281, 0.8195, 0.1658], ["O", 0.6024, 0.4307, 0.7506]]}, "run_times": ["r²SCAN and HSE06 on the channel's crystal in our DFT code (8 atoms): 44 s on 16 vCPUs (Intel Xeon).", "melt, quench and vibrations of the glass with PET-MAD, 6 runs (126 atoms): 2,616 to 4,400 s each on 4 vCPUs (AMD EPYC).", "r²SCAN relaxation of the glass in our DFT code, 6 runs (126 atoms): 61 to 354 s each on 16 vCPUs (AMD EPYC, Intel Xeon).", "levels of the glass in our DFT code, once with HSE06 and twice with dielectric-dependent PBE0, 6 runs (126 atoms): 252 to 393 s each on 16 vCPUs (AMD EPYC, Intel Xeon).", "melt and quench of the insulator on the channel with PET-MAD, 10 runs (272 atoms): 838 to 3,652 s each on 16 vCPUs (AMD EPYC, Intel Xeon).", "r²SCAN relaxation of the stack in our DFT code, 10 runs (272 atoms): 237 to 518 s each on 16 vCPUs (AMD EPYC, Intel Xeon)."]}